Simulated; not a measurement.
{"material": "amorphous SiO₂/largely crystalline HfO₂ with an oxide layer of 50% La and 50% Lu, at 10.9×10¹⁴ cations/cm²", "family": "thinner and thicker dipole layers between amorphous silica and largely crystalline hafnia", "design": {"dopant": "La", "codopant": "Lu", "share": 50, "cations": 12}, "added_cations_1e14_per_cm2": {"La": 5.44, "Lu": 5.44}, "method": "Learned potentials made this structure. NEP89 quenched the two films, and PET-MAD relaxed them, and then, with every mass set to 25 u, melted the middle of the stack at 5000 K, held it at 3200 K for 4.5 ps, cooled it to 1400 K in 9 ps and then to 100 K, and relaxed it. r²SCAN at 500 eV (PAW, Γ point, dipole correction) then relaxed it for up to 12 steps, towards 0.12 eV/Å. Atoms tagged 0 stayed where the potentials put them, and those tagged 2 moved as one body. The undoped stacks' and crystalline oxides' values were calculated beforehand in the DFT code, with the same PAW files. A threshold shift is the vacuum step of a blank, which is the same stack with a layer of HfO₂, less this stack's. The blank's layer has as many cations as this one. What HSE06 adds to the blank is taken from a blank with eight. No cell was tested for whether bonds still join the silica to the hafnia.", "check_against_measurements": "At this dose the method failed its check. With La, Al and Y, mean shifts from the blank were 0.37 V off, where predicting no shift gives 0.29, though the three came out in the measured order. From the stack with no layer, which wasn't the check's zero, they were 0.20 V off. The measured values were interpolated or scaled from other doses, and the other elements and quantities are unchecked at this one. Measured with La alone, in other stacks: −55 mV for each 10¹⁴/cm² (Suarez-Segovia et al., IEEE Electron Device Letters), and −0.35 V from a cap of unknown dose (Sato et al., VLSI Symposium 2008). No measured shift was compared for Lu.", "limits": "There is no silicon channel, gate metal or fixed charge, and the layer was put at the interface by hand. The potentials have no explicit long-range electrostatics. PET-MAD's energies favour large dipoles more than r²SCAN's do, so it probably exaggerates differences between layers. The slab's free faces can set its gap. The melt's height is fixed by an assumed volume for each oxide, which the added thickness mostly repeats.", "note": "This is one small glass. Its step scatters from glass to glass by 0.6 to 1.2 V, depending on the layer, so only the mean of many is a prediction. A state's shares are as the DFT code divides it among the atoms, and another division would give other shares.", "zero_of_the_shifts": "The blank only adds HfO₂ to HfO₂, which should shift nothing, yet its vacuum step lies 0.41 ± 0.05 V from that of the stack with no layer, for an unknown cause. So the zero of these shifts is unsure by about that much, and those from the blank were mostly more negative than the measured ones.", "threshold_shift_of_all_cells_V": {"mean": -0.626, "standard_error": 0.07, "cells": 127, "mean_from_the_stack_with_no_layer": -0.213}, "r2SCAN": {"vacuum_step_hafnia_less_silica_eV": -1.069, "slab_gap_eV": 3.785, "highest_filled_state_shares": {"Si": 0.0, "O": 0.87, "Hf": 0.0, "Lu": 0.05, "La": 0.07}, "lowest_empty_state_shares": {"Si": 0.0, "O": 0.4, "Hf": 0.6, "Lu": 0.0, "La": 0.0}, "threshold_shift_V": -0.359, "largest_force_left_eV_per_angstrom": 0.087, "dopants": {"La": {"effective_coordination_number": 5.64, "oxygen_bond_angstrom": 2.438, "share_of_its_oxygens_on_Si": 0.58, "share_of_its_oxygens_on_Hf": 0.29}, "Lu": {"effective_coordination_number": 5.33, "oxygen_bond_angstrom": 2.225, "share_of_its_oxygens_on_Si": 0.52, "share_of_its_oxygens_on_Hf": 0.41}}, "Si_O_Si_bridges": 36, "oxygens_on_one_Si": 25, "O_O_bonds": 0}, "structure_from_the_learned_potentials": {"cell_angstrom": [10.5, 10.5, 31.0], "elements": "Si Si O O O Si O Si Si O O Si O O Si O O O O O O Si O O Si Si Si Si O O O Si O O O O Si O Si O O O O O Si O O O Si O O Si O Si O O Si O O O Si O Si O O O O O Si O Si O O O O Hf O Hf O Hf O O Hf O Hf Hf O O Hf O O O Hf O Hf O Hf O O O Hf O Hf O Hf Hf O Hf O O O O O O O O O O O O Hf O O O O Hf Hf O O Hf O O O Hf Hf Hf O Hf O O Hf O O O O O O Lu O O Lu La O O O O Lu Lu O O Lu O La O O O O La Lu La La O O La", "tags": "011011000100011110110110101111011001110111111100100100111010000011000100212111112222122221121212211111221112212111212121221212121222212221112211111111111111111111111111111111", "positions_angstrom": [[5.265, 9.789, 6.357], [7.476, 5.796, 9.368], [2.901, 5.083, 12.746], [4.364, 3.748, 6.761], [8.602, 5.398, 10.505], [7.869, 3.523, 17.158], [2.082, 4.79, 7.412], [4.171, 7.804, 8.37], [0.012, 1.104, 7.084], [1.812, 0.329, 12.677], [4.382, 6.175, 8.089], [0.307, 8.926, 6.092], [2.952, 1.602, 7.566], [4.278, 1.169, 15.108], [8.111, 9.344, 10.943], [0.935, 8.248, 12.731], [3.794, 7.638, 16.859], [5.263, 8.869, 7.734], [9.49, 2.79, 10.587], [8.473, 0.402, 10.892], [6.665, 4.502, 8.882], [5.539, 7.847, 10.88], [1.787, 2.936, 9.288], [0.81, 10.486, 6.195], [8.313, 1.97, 11.362], [8.231, 9.89, 6.329], [1.109, 9.669, 13.551], [3.961, 3.934, 12.277], [10.365, 2.485, 15.361], [2.976, 2.597, 12.142], [0.596, 0.721, 8.582], [8.854, 3.342, 20.808], [1.395, 6.104, 15.095], [3.448, 6.298, 5.721], [4.139, 8.991, 5.43], [8.513, 8.537, 12.271], [3.029, 1.008, 11.843], [6.917, 2.573, 10.788], [2.056, 1.378, 8.9], [5.234, 7.422, 12.379], [9.14, 8.404, 9.93], [8.586, 2.214, 12.907], [5.056, 3.82, 13.449], [6.182, 7.023, 18.264], [9.877, 4.326, 10.402], [9.245, 0.211, 16.922], [1.498, 8.148, 5.301], [10.365, 4.466, 8.888], [5.002, 0.191, 14.019], [6.758, 9.815, 5.67], [2.825, 8.132, 7.512], [5.885, 3.385, 9.847], [8.307, 6.558, 8.181], [2.994, 7.885, 5.904], [4.194, 8.046, 9.962], [2.783, 0.723, 10.222], [5.412, 7.65, 16.988], [8.932, 0.849, 6.72], [10.13, 10.051, 14.096], [9.318, 9.075, 5.403], [3.603, 5.219, 6.982], [0.397, 2.699, 6.973], [4.455, 2.186, 7.368], [5.073, 0.924, 6.531], [4.734, 4.044, 10.793], [0.358, 4.981, 11.477], [5.297, 2.321, 8.767], [10.45, 8.149, 7.51], [1.056, 3.74, 8.082], [6.454, 6.759, 10.102], [9.045, 8.014, 8.34], [8.076, 9.159, 7.762], [2.061, 5.704, 25.639], [8.418, 8.002, 15.621], [9.057, 5.703, 25.636], [8.904, 8.615, 20.617], [5.399, 1.623, 18.322], [3.713, 5.634, 21.495], [9.168, 4.432, 22.095], [7.104, 0.886, 21.61], [9.05, 2.894, 25.695], [2.056, 0.453, 25.645], [0.308, 1.745, 25.273], [0.312, 0.491, 23.69], [0.074, 2.002, 17.219], [9.064, 9.582, 24.176], [9.062, 0.454, 25.647], [0.307, 3.218, 23.887], [3.809, 6.993, 25.272], [5.548, 9.924, 22.044], [8.941, 1.932, 21.922], [5.559, 8.143, 25.699], [7.512, 5.837, 21.553], [5.554, 0.453, 25.632], [0.034, 9.306, 18.001], [7.317, 0.486, 23.689], [2.06, 4.331, 24.168], [6.649, 0.224, 14.087], [2.031, 4.473, 21.984], [10.353, 2.815, 20.277], [5.592, 3.128, 19.497], [9.14, 7.022, 21.947], [9.054, 4.328, 24.17], [7.295, 5.74, 23.689], [0.431, 6.106, 21.561], [3.764, 0.584, 21.579], [5.235, 1.904, 21.243], [5.552, 4.333, 24.172], [2.061, 2.895, 25.696], [1.51, 3.252, 17.982], [2.059, 8.145, 25.698], [3.771, 9.91, 19.978], [1.971, 9.855, 21.973], [3.983, 7.216, 20.253], [7.314, 8.464, 23.887], [2.102, 1.765, 21.073], [5.554, 5.701, 25.65], [9.01, 9.958, 22.082], [3.797, 0.484, 23.684], [7.254, 10.274, 19.94], [5.56, 9.575, 24.168], [5.552, 2.893, 25.696], [8.28, 4.797, 20.002], [3.81, 8.46, 23.879], [8.708, 4.803, 16.691], [3.804, 1.744, 25.265], [1.786, 3.505, 19.944], [3.806, 3.208, 23.871], [5.621, 4.953, 21.86], [7.308, 6.993, 25.274], [0.312, 8.464, 23.877], [0.314, 5.741, 23.684], [7.302, 3.213, 23.877], [0.181, 0.906, 21.504], [0.312, 6.997, 25.267], [2.061, 9.581, 24.17], [3.813, 5.737, 23.688], [2.294, 8.474, 20.422], [1.259, 0.41, 17.354], [6.465, 4.023, 17.878], [7.305, 1.747, 25.268], [9.064, 8.143, 25.699], [7.394, 2.593, 20.36], [7.062, 7.602, 20.799], [3.8, 4.16, 19.895], [1.104, 5.38, 19.757], [1.932, 8.598, 18.443], [10.404, 7.684, 14.923], [10.344, 10.34, 19.858], [8.685, 8.538, 18.602], [10.014, 7.026, 11.776], [0.6, 4.373, 13.794], [4.424, 0.432, 12.471], [4.635, 9.182, 14.529], [5.748, 9.301, 17.379], [0.02, 7.453, 17.07], [8.256, 6.802, 17.307], [5.605, 8.661, 19.739], [1.868, 9.105, 14.908], [2.16, 7.033, 21.929], [7.292, 0.481, 17.864], [0.297, 7.846, 20.351], [6.908, 8.263, 14.009], [6.508, 9.183, 10.744], [5.947, 6.891, 15.666], [9.626, 6.169, 13.598], [7.355, 2.411, 16.026], [2.005, 6.018, 17.411], [8.701, 1.1, 14.653], [3.592, 6.759, 14.29], [3.308, 10.012, 16.686], [8.75, 2.489, 18.085], [3.578, 4.98, 16.042], [5.032, 3.364, 15.667]]}, "structure_after_r2SCAN": {"cell_angstrom": [10.5, 10.5, 31.0], "elements": "Si Si O O O Si O Si Si O O Si O O Si O O O O O O Si O O Si Si Si Si O O O Si O O O O Si O Si O O O O O Si O O O Si O O Si O Si O O Si O O O Si O Si O O O O O Si O Si O O O O Hf O Hf O Hf O O Hf O Hf Hf O O Hf O O O Hf O Hf O Hf O O O Hf O Hf O Hf Hf O Hf O O O O O O O O O O O O Hf O O O O Hf Hf O O Hf O O O Hf Hf Hf O Hf O O Hf O O O O O O Lu O O Lu La O O O O Lu Lu O O Lu O La O O O O La Lu La La O O La", "tags": "011011000100011110110110101111011001110111111100100100111010000011000100212111112222122221121212211111221112212111212121221212121222212221112211111111111111111111111111111111", "positions_angstrom": [[5.265, 9.789, 6.357], [7.473, 5.795, 9.357], [2.87, 5.07, 12.669], [4.364, 3.748, 6.761], [8.588, 5.379, 10.496], [7.913, 3.461, 17.1], [2.082, 4.79, 7.412], [4.171, 7.804, 8.37], [0.012, 1.104, 7.084], [1.854, 0.286, 12.643], [4.382, 6.175, 8.089], [0.307, 8.926, 6.092], [2.952, 1.602, 7.566], [4.341, 1.141, 15.04], [8.113, 9.314, 10.949], [0.991, 8.202, 12.65], [3.789, 7.611, 16.794], [5.263, 8.869, 7.734], [9.411, 2.741, 10.455], [8.447, 0.377, 10.898], [6.665, 4.502, 8.882], [5.53, 7.829, 10.867], [1.783, 2.933, 9.287], [0.81, 10.486, 6.195], [8.288, 1.951, 11.328], [8.231, 9.89, 6.329], [1.141, 9.609, 13.488], [3.943, 3.934, 12.222], [10.41, 2.422, 15.287], [2.999, 2.569, 12.123], [0.596, 0.721, 8.582], [8.856, 3.352, 20.676], [1.374, 6.064, 15.047], [3.448, 6.298, 5.721], [4.139, 8.991, 5.43], [8.537, 8.479, 12.252], [3.064, 0.982, 11.815], [6.87, 2.564, 10.817], [2.056, 1.378, 8.9], [5.221, 7.352, 12.345], [9.142, 8.405, 9.921], [8.652, 2.219, 12.853], [5.056, 3.864, 13.378], [6.168, 6.968, 18.166], [9.836, 4.274, 10.376], [9.253, 0.166, 16.823], [1.498, 8.148, 5.301], [10.365, 4.466, 8.888], [5.051, 0.154, 13.952], [6.758, 9.815, 5.67], [2.825, 8.132, 7.512], [5.876, 3.387, 9.843], [8.307, 6.558, 8.181], [2.994, 7.885, 5.904], [4.182, 8.051, 9.958], [2.803, 0.715, 10.198], [5.409, 7.59, 16.884], [8.932, 0.849, 6.72], [10.155, 9.992, 14.017], [9.318, 9.075, 5.403], [3.603, 5.219, 6.982], [0.397, 2.699, 6.973], [4.455, 2.186, 7.368], [5.073, 0.924, 6.531], [4.703, 4.063, 10.741], [0.319, 4.873, 11.473], [5.297, 2.321, 8.767], [10.45, 8.149, 7.51], [1.056, 3.74, 8.082], [6.446, 6.77, 10.059], [9.045, 8.014, 8.34], [8.076, 9.159, 7.762], [2.058, 5.705, 25.519], [8.39, 7.911, 15.605], [9.053, 5.705, 25.516], [8.892, 8.593, 20.539], [5.382, 1.596, 18.186], [3.705, 5.612, 21.374], [9.143, 4.413, 21.986], [7.096, 0.897, 21.483], [9.046, 2.895, 25.575], [2.052, 0.454, 25.525], [0.304, 1.746, 25.153], [0.308, 0.493, 23.57], [0.09, 1.947, 17.147], [9.06, 9.584, 24.056], [9.058, 0.456, 25.527], [0.304, 3.219, 23.767], [3.805, 6.994, 25.152], [5.545, 9.92, 21.93], [8.93, 1.918, 21.782], [5.555, 8.144, 25.579], [7.502, 5.818, 21.43], [5.551, 0.454, 25.512], [0.033, 9.267, 17.931], [7.313, 0.487, 23.569], [2.056, 4.332, 24.048], [6.7, 0.17, 14.012], [2.03, 4.448, 21.877], [10.368, 2.814, 20.19], [5.557, 3.091, 19.374], [9.122, 7.001, 21.854], [9.051, 4.33, 24.05], [7.291, 5.741, 23.57], [0.42, 6.094, 21.448], [3.758, 0.556, 21.458], [5.213, 1.882, 21.1], [5.548, 4.334, 24.052], [2.058, 2.896, 25.576], [1.503, 3.222, 17.892], [2.055, 8.147, 25.578], [3.778, 9.88, 19.861], [1.98, 9.838, 21.868], [3.994, 7.202, 20.161], [7.31, 8.465, 23.767], [2.107, 1.736, 20.944], [5.55, 5.702, 25.53], [9.013, 9.958, 21.975], [3.793, 0.485, 23.564], [7.246, 10.288, 19.822], [5.556, 9.576, 24.048], [5.548, 2.895, 25.576], [8.366, 4.841, 19.864], [3.806, 8.461, 23.759], [8.756, 4.727, 16.599], [3.8, 1.745, 25.146], [1.79, 3.477, 19.845], [3.802, 3.209, 23.751], [5.614, 4.94, 21.757], [7.304, 6.994, 25.154], [0.308, 8.465, 23.757], [0.31, 5.742, 23.565], [7.298, 3.215, 23.757], [0.172, 0.898, 21.389], [0.308, 6.998, 25.148], [2.057, 9.582, 24.05], [3.81, 5.738, 23.568], [2.302, 8.445, 20.326], [1.27, 0.362, 17.283], [6.515, 3.991, 17.801], [7.301, 1.748, 25.148], [9.06, 8.144, 25.579], [7.354, 2.668, 20.295], [7.046, 7.59, 20.716], [3.797, 4.151, 19.771], [1.137, 5.369, 19.664], [1.924, 8.558, 18.366], [10.391, 7.646, 14.881], [10.338, 10.324, 19.754], [8.674, 8.5, 18.534], [10.054, 6.98, 11.725], [0.581, 4.315, 13.782], [4.471, 0.411, 12.414], [4.661, 9.15, 14.449], [5.764, 9.239, 17.258], [0.006, 7.392, 17.034], [8.288, 6.715, 17.297], [5.607, 8.636, 19.626], [1.888, 9.049, 14.85], [2.154, 7.006, 21.827], [7.268, 0.42, 17.719], [0.29, 7.839, 20.28], [6.917, 8.181, 13.962], [6.505, 9.158, 10.773], [5.876, 6.802, 15.552], [9.621, 6.163, 13.546], [7.404, 2.335, 15.978], [2.008, 5.978, 17.345], [8.735, 1.046, 14.577], [3.557, 6.751, 14.21], [3.328, 9.984, 16.609], [8.783, 2.447, 18.051], [3.568, 4.913, 15.976], [5.08, 3.365, 15.574]]}, "run_times": ["melt and quench of 2 cells with the learned potential PET-MAD, 64 runs (174 atoms): 2,757 to 5,370 s each on 4 vCPUs (AMD EPYC, Intel Xeon).", "r²SCAN relaxation, 128 runs (174 atoms): 119 to 1,285 s each on 16 vCPUs (AMD EPYC, Intel Xeon).", "HSE06 single point, 3 runs (174 atoms): 583 to 1,109 s each on 16 vCPUs (AMD EPYC, Intel Xeon)."]}